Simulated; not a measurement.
{"subject": "Diffusion of one Ru adatom on hydroxylated α-Al₂O₃(0001), with 15.3 bridging OH per nm²", "series": ["Adatoms on hydroxylated α-Al₂O₃(0001), with 15.3 bridging OH per nm², in which the adatom changes"], "substrate": "The cell has Al₄₉H₂₁O₈₄ and one adatom, in 12.58 × 12.58 Å at 120°, and is 23.0 Å high. The slab was cut from the bulk crystal, with 4 Al–O₃–Al layers, of which the lowest is held. Each outer Al was replaced by three H. Its back is bare. Its lattice constants are r²SCAN+rVV10's. Its hydroxyls are in one of three equivalent ordered patterns, so any difference between directions belongs to that pattern, and not to the threefold crystal. The clean slab was relaxed in each semilocal method, also from one random shake, which found nothing lower by over 0.02 eV.", "method": {"r²SCAN+rVV10": "Plane-wave PAW in the DFT code, with a cutoff of 570 eV (the middle of a smooth one), 2 × 2 k-points centred on Γ, Gaussian smearing of 0.01 eV extrapolated to zero, and a dipole correction. Spin is collinear, with a free moment. Each site and saddle is converged to 0.03 eV/Å on DFT's own forces, and each saddle's DFT curvature along its path is negative or nearly zero, unless a doubt says otherwise. Forces had an SCF tolerance of 1e-6 eV an atom, which is looser than the default. Each energy had the default, and the program's search for lower electronic states.", "rev-vdW-DF2": "Converged in the same way in the same cell, with a cutoff of 510 eV. Its points began at r²SCAN+rVV10's, and it had no search of its own for other sites or paths.", "PBEsol": "Converged in the same way in the same cell, with a cutoff of 510 eV. Its points began at r²SCAN+rVV10's, and it had no search of its own for other sites or paths.", "HSE06+D3(BJ)": "Single points on r²SCAN+rVV10's structures, at 510 eV, with the search for lower electronic states. D3 has its published weights, under which its coefficients can jump along a path, so the barriers are HSE06's without it. Only each route's highest saddle was repeated.", "search": "The learned potential PET-MAD-S v1.6.0, corrected to this case's 389 r²SCAN+rVV10 points, proposed the structures. From 16 unlike places it found 54 sites and traced 72 paths between sites. Exchange with the surface's atoms isn't covered. Every energy here is DFT's, but which sites a saddle joins, and the stability of each point in other directions, rest on that corrected potential. Routes that stop at a minimum beneath the surface weren't sought.", "left_out": "The energies have no zero-point or thermal part, and no spin–orbit coupling. The cell is neutral, and the surface has no defects but those named."}, "known_errors": ["Against 87 measured barriers on flat faces, mostly of metals, r²SCAN+rVV10's median error is 26% (0.08 eV), more often too high than too low, which misses our mark of 20%. Between cases that share an adatom or a substrate and differ by over 0.1 eV, it has the right order in 169 of 186 pairs, with a mean error of 47% of the mean difference. The measurements have errors too, and those of different laboratories sometimes differ severalfold. Only 9 of them aren't on metals (Ge(001), Si(001), TiO2(110), graphene), and there the median error is 31% (0.09 eV), or 26% in PBEsol.", "Against 26 measured adsorption energies of metal atoms, nearly all on metals, r²SCAN+rVV10's median error is 26% (0.53 eV; always guessing the measured median gives 15%), and it binds too strongly in 21. That misses our mark of 10%.", "A harder search from other starts, begun on another potential, was made for 19 random cases of this sort (4 slower ones, on the less symmetric faces above all, had not ended, and may do worse). It changed 1 of 18 barriers by over 0.03 eV (+0.12 eV), and 3 more had a value in only one of the searches. Rearranged structures are only met by chance, and it met one over 0.1 eV below the usual search's lowest in 4 of those cases. In one its lowest site was 0.1 eV (3%) lower.", "Thicker or wider slabs of this sort weren't tried with an adatom."], "meanings": "An adsorption energy is from the clean slab and the free atom, and is negative where the atom binds. A barrier for hopping is the highest saddle on the lowest route that was found from the adatom's lowest site to a copy of it, less that site's energy. A structure counts as rearranged, and not as a site, if an atom of the slab has left its place, or if the adatom lies over 2 Å below where it would touch the slab from above (by covalent radii). Hydrogen isn't counted in that height, and at a site the hydrogens may have turned, and one may have left its atom, by up to 4.2 Å.", "doubts": ["Some of these results are doubtful; see the notes after them."], "energies_eV": {"adsorption energy at the search's lowest site, which is only metastable": {"r²SCAN+rVV10": -1.9, "rev-vdW-DF2": -1.774, "PBEsol": -1.969, "HSE06+D3(BJ)": -1.695}, "adsorption energy in a structure with a surface bond to H opened": {"r²SCAN+rVV10": -2.075, "rev-vdW-DF2": -1.953, "PBEsol": -2.163}, "adsorption energy in the rearranged structure": {"r²SCAN+rVV10": -2.363}}, "not_found": ["r²SCAN+rVV10 has no barrier for hopping in the easiest direction, as its search ended with no route whose site and highest saddle it had both matched to converged ones."], "agreement_between_methods": ["The adsorption energy spans 0.274 eV among these 4 methods, or 15% of their mean size.", "The adsorption energy in a structure with a surface bond to H opened spans 0.210 eV among these 3 methods, or 10% of their mean size.", "They agree on the sign of each energy that more than one of them gives."], "sites_and_saddles_in_r²SCAN+rVV10": {"lowest site": {"nearest_neighbours_A": "1 H at 1.66, 1 O at 2.01, 1 O at 2.34, 1 O at 2.38, 1 H at 2.77, 1 H at 2.80, 1 Al at 2.95", "height_over_the_clean_slab's_outermost_atom_A": 0.79, "most_displaced_atom_of_the_slab_but_any_H_that_keeps_its_bond": "H, by 2.49 Å, with its neighbours 1 Ru at 1.66 Å", "adatom's_Bader_charge_e": 0.88, "adatom's_Hirshfeld_moment_muB": 3.42, "cell's_moment_muB": 4.0, "highest_filled_and_lowest_empty_level_at_the_sampled_k_points_from_the_vacuum_eV": {"r²SCAN+rVV10": [-4.28, -2.83], "HSE06+D3(BJ)": [-5.2, -2.22]}, "atoms_around_the_adatom_A": "Ru 0.00 0.00 0.00; H -0.50 0.37 1.54; O -0.81 -0.71 -1.70; O 1.67 -0.27 -1.62; O 0.07 1.72 -1.65; H -0.83 2.08 -1.63; H 2.23 0.51 -1.62; Al 0.27 0.22 -2.93; H 0.07 -2.56 -1.66; H -2.94 1.09 -0.76; O -2.71 1.24 -1.67; Al -2.34 -0.34 -2.52; O 0.97 -2.93 -1.67; Al 2.10 -1.83 -2.54; H -2.03 -3.23 -0.78; H 2.82 2.64 -0.77; O 2.75 2.29 -1.66; Al 1.22 2.83 -2.54; O -1.27 0.68 -3.83; O -3.50 -1.43 -1.64; O 0.74 -1.35 -3.83; H 3.64 -1.86 -0.77; H 3.88 0.66 -1.44"}, "rearranged structure": {"energy_over_the_lowest_site_eV": -0.463, "nearest_neighbours_A": "1 H at 1.58, 1 H at 1.64, 1 O at 1.89, 1 O at 1.95, 1 O at 2.27", "height_over_the_clean_slab's_outermost_atom_A": 0.24, "most_displaced_atom_of_the_slab_but_any_H_that_keeps_its_bond": "H, by 4.08 Å, with its neighbours 1 Ru at 1.64 Å", "adatom's_Bader_charge_e": 1.33, "adatom's_Hirshfeld_moment_muB": 1.5, "cell's_moment_muB": 2.0, "highest_filled_and_lowest_empty_level_at_the_sampled_k_points_from_the_vacuum_eV": {"r²SCAN+rVV10": [-4.2, -2.99]}, "atoms_around_the_adatom_A": "Ru 0.00 0.00 0.00; H -1.01 -0.03 1.22; H 0.47 -1.12 1.11; O -1.02 -1.14 -1.12; O 0.09 1.58 -1.13; O 1.90 -0.65 -1.05; H 2.42 -1.03 -0.33; O -2.53 0.90 -1.08; H 1.05 -2.77 -0.24; Al -1.42 2.02 -1.99; Al -2.39 -0.57 -2.30; Al -0.59 -2.65 -2.00; O 0.95 -3.09 -1.14; O 2.62 2.00 -1.10; O -1.20 0.56 -3.26; H -3.36 -1.16 -0.25; Al 1.23 2.52 -2.30; Al 3.00 0.49 -2.01; O 0.55 -1.70 -3.26; H -3.31 1.44 -0.91; O 1.63 0.92 -3.24; Al 2.12 -2.16 -2.36; H 1.19 3.67 -0.26; O -3.57 -1.52 -1.11; Al 0.32 -0.07 -4.10; O -1.90 3.54 -1.11"}, "structure with a surface bond to H opened": {"found": "Apart from the search, by a relaxation that began with the atom inside such a bond. Here one O–H bond has gone from 0.96 to 3.35 Å, with that H 1.66 Å from the adatom. Any other method relaxed this structure.", "nearest_neighbours_A": "1 H at 1.66, 1 O at 1.98, 1 O at 2.33", "height_over_the_clean_slab's_outermost_atom_A": 0.73, "most_displaced_atom_of_the_slab_but_any_H_that_keeps_its_bond": "H, by 2.46 Å, with its neighbours 1 Ru at 1.66 Å", "adatom's_Hirshfeld_moment_muB": 3.38, "atoms_around_the_adatom_A": "Ru 0.00 0.00 0.00; H 0.08 0.65 1.52; O -1.05 0.44 -1.62; O 1.50 0.84 -1.57; O 0.84 -1.75 -1.48; H -1.41 -1.61 -1.56; H 0.01 2.60 -0.72; H 1.39 -2.22 -0.83; H 2.20 1.51 -1.47; Al 0.07 1.39 -2.82; Al 1.94 -0.67 -2.52; O -0.16 2.87 -1.63; H -3.36 -0.50 -0.75; O -2.13 -2.27 -1.58; Al -2.58 0.88 -2.46; O 0.53 -0.22 -3.72; H 3.62 -0.90 -0.73; O 3.45 -1.14 -1.64; H -0.02 -3.93 -0.72; O -3.73 -0.25 -1.60; H -2.25 3.01 -1.56; O -3.01 2.41 -1.59"}}, "clean_surface": {"band_edges_on_a_Γ_centred_3x3_mesh_from_the_vacuum_eV": {"r²SCAN+rVV10": [-5.57, -0.57], "HSE06+D3(BJ)": [-6.32, -0.63]}, "the_same_at_the_k_points_of_the_adatom's_runs,_which_can_miss_the_edges": {"r²SCAN+rVV10": [-5.57, -0.57], "HSE06+D3(BJ)": [-6.32, -0.63]}}, "free_atom": {"moment_muB": {"r²SCAN+rVV10": 4.0, "rev-vdW-DF2": 4.0, "PBEsol": 4.0, "HSE06+D3(BJ)": 4.0}}, "notes_on_the_results": {"doubts": ["The search's lowest site has opened a bond of the surface's caps. A separate start, with the atom inside one of the surface's bonds to H, ended with one O–H bond open, 0.17 eV lower in r²SCAN+rVV10. So any barriers are those of a metastable adatom, and the barrier to that reaction wasn't calculated.", "The search in r²SCAN+rVV10 stopped at its limit of paths or time, with rival routes untraced, so a barrier may be too high.", "The search met a structure in which the atom has gone beneath the surface, or displaced or reacted with its atoms, and which is 0.46 eV lower in r²SCAN+rVV10. So any barriers are those of a metastable adatom, and the barrier to that structure, which wasn't calculated, may be lower.", "At the lowest site one O–H bond has gone from 0.96 to 3.43 Å, with that H 1.66 Å from the adatom. So the adsorption energy includes a partial or whole reaction with the surface, and a hop may break and remake such bonds."]}, "run_times": ["r²SCAN+rVV10 relaxation of a clean slab (154 atoms): 145 s on 16 vCPUs (AMD EPYC).", "search for sites and paths on the learned potential PET-MAD-S v1.6.0 (155 atoms): 13,242 s on 8 vCPUs (AMD EPYC).", "r²SCAN+rVV10 single points that steer the search in the DFT code, 42 runs (155 atoms): 196 to 1,285 s each on 16 vCPUs (AMD EPYC, AMD EPYC 9755, Intel Xeon, Intel Xeon 6975P-C).", "search for sites and paths on the learned potential PET-MAD-S v1.6.0, corrected to the DFT points so far, 11 runs (155 atoms): 10,955 to 22,870 s each on 16 vCPUs (AMD EPYC, Intel Xeon).", "r²SCAN+rVV10 points that settle a minimum, and its search for lower states, in the DFT code, 10 runs (155 atoms): 943 to 2,859 s each on 16 vCPUs (AMD EPYC, AMD EPYC 9755, Intel Xeon, Intel Xeon 6975P-C).", "r²SCAN+rVV10 points that settle a saddle, and its search for lower states, in the DFT code, 9 runs (155 atoms): 441 to 3,227 s each on 16 vCPUs (AMD EPYC, AMD EPYC 9755, Intel Xeon, Intel Xeon 6975P-C).", "r²SCAN+rVV10 single points that steer the search in the DFT code, 17 runs (155 atoms): 15 to 53 s each on one H100.", "r²SCAN+rVV10 points that settle a minimum, and its search for lower states, in the DFT code, 8 runs (155 atoms): 96 to 150 s each on one H100.", "r²SCAN+rVV10 points that settle a saddle, and its search for lower states, in the DFT code, 9 runs (155 atoms): 59 to 100 s each on one H100.", "r²SCAN+rVV10 single point of a clean slab, with the search for lower states, in the DFT code (154 atoms): 167 s on 16 vCPUs (AMD EPYC).", "r²SCAN+rVV10 states of a free atom in the DFT code (1 atoms): 60 s on 8 vCPUs (AMD EPYC).", "r²SCAN+rVV10 single point of a clean slab, for its band edges, in the DFT code (154 atoms): 8 s on one H200.", "rev-vdW-DF2 relaxation of a clean slab, 2 runs (154 atoms): 82 to 162 s each on 16 vCPUs (AMD EPYC, Intel Xeon).", "rev-vdW-DF2 points that settle a minimum, and its search for lower states, in the DFT code, 2 runs (155 atoms): 47 to 51 s each on one H100.", "PBEsol relaxation of a clean slab, 2 runs (154 atoms): 75 to 232 s each on 16 vCPUs (Intel Xeon).", "PBEsol points that settle a minimum, and its search for lower states, in the DFT code, 2 runs (155 atoms): 42 to 59 s each on one H100.", "rev-vdW-DF2 single point of a clean slab, with the search for lower states, in the DFT code (154 atoms): 185 s on 16 vCPUs (Intel Xeon).", "rev-vdW-DF2 states of a free atom in the DFT code (1 atoms): 30 s on 8 vCPUs (AMD EPYC).", "PBEsol single point of a clean slab, with the search for lower states, in the DFT code (154 atoms): 157 s on 16 vCPUs (Intel Xeon).", "PBEsol states of a free atom in the DFT code (1 atoms): 14 s on 8 vCPUs (AMD EPYC).", "HSE06+D3(BJ) single point of a clean slab, with the search for lower states, in the DFT code (154 atoms): 50 s on one H100.", "HSE06+D3(BJ) states of a free atom in the DFT code (1 atoms): 48 s on 8 vCPUs (AMD EPYC).", "HSE06+D3(BJ) single point of a clean slab, for its band edges, in the DFT code (154 atoms): 14 s on one H100.", "HSE06+D3(BJ) single points, with the search for lower states, in the DFT code (155 atoms): 74 s on one H100."]}